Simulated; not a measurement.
{"formula": "C26H24N2NiO2S4", "space_group": "P-1", "property": "band gap", "method": {"name": "HSE06, without phonons or spin–orbit coupling, but for the values that name the coupling", "program": "dft", "known_error": ""}, "notes": ["If this gap lies between the filled and the empty d levels of Ni, HSE06 may overstate it, since in pyrite it sets such levels over 1 eV farther apart than GW does (Zhang and Jiang, 2021, Front. Chem. 9, 747972).", "Coordinates of k are in the reciprocal axes of the conventional cell."], "caution": "The crystal's structure or ground state is in some doubt; see the notes after the results.", "values": {"band_gap_eV": 3.37, "gap_type": "direct", "valence_top_at": "zone-boundary point k = (0, 0.5, 0)", "conduction_bottom_at": "zone-boundary point k = (0, 0.5, 0)", "least_direct_gap_eV": 3.37, "band_gap_with_spin_orbit_eV": 3.36}, "structure": {"cell": {"a": 6.106, "b": 6.628, "c": 15.101, "alpha": 79.1, "beta": 84.43, "gamma": 86.52}, "sites": [["N", "2i", 0.4552, 0.7724, 0.1432], ["H", "2i", 0.0259, 0.7266, 0.3415], ["H", "2i", 0.0748, 0.6508, 0.506], ["H", "2i", 0.1046, 0.5138, 0.8267], ["H", "2i", 0.1574, 0.7722, 0.6621], ["H", "2i", 0.1473, 0.8718, 0.1931], ["H", "2i", 0.2595, 0.167, 0.394], ["H", "2i", 0.259, 0.6279, 0.0694], ["H", "2i", 0.2549, 0.175, 0.5515], ["H", "2i", 0.305, 0.0972, 0.7151], ["H", "2i", 0.3554, 0.0498, 0.1813], ["H", "2i", 0.4342, 0.6984, 0.5594], ["H", "2i", 0.5057, 0.4898, 0.1004], ["Ni", "1a", 0, 0, 0], ["C", "2i", 0.0068, 0.7076, 0.6958], ["C", "2i", 0.0201, 0.4259, 0.2184], ["C", "2i", 0.183, 0.749, 0.3653], ["C", "2i", 0.2103, 0.7068, 0.4574], ["C", "2i", 0.1968, 0.2595, 0.3345], ["C", "2i", 0.2384, 0.464, 0.2024], ["C", "2i", 0.3192, 0.8877, 0.2039], ["C", "2i", 0.3563, 0.8211, 0.3026], ["C", "2i", 0.3668, 0.5834, 0.1243], ["C", "2i", 0.3658, 0.1506, 0.9046], ["C", "2i", 0.412, 0.7348, 0.4877], ["C", "2i", 0.413, 0.197, 0.5746], ["C", "2i", 0.4402, 0.1547, 0.6666], ["O", "2i", 0.3493, 0.3605, 0.2732], ["S", "2i", 0.2129, 0.2589, 0.9868], ["S", "2i", 0.2468, 0.9285, 0.8942]], "relaxed_in": "r²SCAN+rVV10", "starting_structure": "a measured one from the Crystallography Open Database"}, "ground_state": {"method": "r²SCAN+rVV10", "program": "dft", "energy_above_hull_meV_per_atom": 216, "band_gap_eV": 1.8, "magnetic_order": "none"}, "notes_on_the_results": {"notes": ["The valence bands are as high at the zone-boundary point k = (0, 0.5, 0.5), to within 0.01 eV.", "The conduction bands are as low at a point near k = (0.05, −0.36, 0.11), to within 0.01 eV.", "The gap with spin–orbit coupling is HSE06's, less the 0.01 eV that the coupling takes from the gap in r²SCAN on this structure.", "The remaining notes are on the crystal's structure and ground state.", "The crystal's relaxation moved far from the starting structure.", "Its volume ends 9% smaller than in the measured structure from which it began. The calculation leaves out thermal and zero-point expansion."]}, "run_times": {"this_property": ["HSE06 single point with band energies (59 atoms, 18 k-points, bands at 9 k-points): 64 s on 32 vCPUs (AMD EPYC).", "r²SCAN single point, 2 runs (59 atoms): 11 s (72 k-points) and 14 s (18 k-points) on 16 vCPUs.", "r²SCAN single point with band energies, 3 runs (59 atoms, 18 k-points): from 9 s (bands at 30 k-points) to 14 s (bands at 83 k-points) on 16 vCPUs (AMD EPYC), summing to 33 s.", "r²SCAN+SOC single point with band energies (59 atoms, 18 k-points, with a search for the band edges over many further k-points): 40 s on 16 vCPUs (Intel Xeon).", "Together these used 60 vCPU-minutes.", "Of these, the runs added for a study of the band edges with spin–orbit coupling (methods run: r²SCAN, r²SCAN+SOC) used 26 vCPU-minutes.", "A calculation may also rest on runs that weren't added for it."]}}